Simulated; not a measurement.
{"formula": "Ca2Zn2Ga", "space_group": "C2/m", "property": "relaxed structure and formation energy", "method": {"name": "r²SCAN", "program": "dft", "known_error": "On alloys and other crystals with few anions or none in our tests, it missed measured formation enthalpies by 0.05 eV per atom and volumes by 1.5% on average. Its competing phases and elements may have used any of our builds. Put on one zero, their energies agreed within 0.13 meV per atom in nine of ten, but about one magnetic run in fifty ended in another state."}, "notes": ["A learned potential took the relaxation's first steps, and DFT finished it. No distortion of lower symmetry was looked for, except any that an order of spins or orbitals brings, so the crystal may be unstable against one.", "The hull is built from a list of measured and predicted phases of these elements, in the same method. Most of those were relaxed by a learned potential and then loosely by DFT, which in a few left the potential's cell as it was.", "The states at the Fermi level are averaged over about 0.1 eV.", "A label such as Ca1 counts that element's sites, in the structure's order.", "The formation energy is relative to fcc Ca, hcp Zn and α-Ga.", "Our list of phases has no other structure of this formula, so none was compared."], "structure": {"cell": {"a": 10.719, "b": 4.423, "c": 10.883, "beta": 117.3}, "sites": [["Ca", "4i", 0.0199, 0, 0.3406], ["Ca", "4i", 0.1991, 0, 0.1121], ["Zn", "4i", 0.3586, 0, 0.4411], ["Zn", "4i", 0.4979, 0, 0.115], ["Ga", "4i", 0.2721, 0, 0.6542]], "relaxed_in": "r²SCAN", "before_relaxation": {"source": "a calculated one from the Alexandria database", "space_group": "C2/m", "cell": {"a": 10.86, "b": 4.438, "c": 10.962, "beta": 117.18}, "sites": [["Ca", "4i", 0.017, 0, 0.3389], ["Ca", "4i", 0.1973, 0, 0.1113], ["Zn", "4i", 0.359, 0, 0.4408], ["Zn", "4i", 0.493, 0, 0.1148], ["Ga", "4i", 0.2735, 0, 0.6535]]}}, "values": {"formation_energy_eV_per_atom": -0.386, "energy_above_hull_meV_per_atom": 23, "cohesive_energy_eV_per_atom": 2.38, "band_gap_eV": 0.0, "states_at_fermi_level_per_eV_per_atom": 0.53, "unenhanced_sommerfeld_coefficient_mJ_per_K2_per_mol_of_atoms": 1.24, "density_g_per_cm3": 4.07, "volume_Å3_per_atom": 22.92, "magnetic_order": "none", "dimensions_of_bonding": 3, "is_polar": false, "nearest_neighbours_Å": {"Zn–Zn": 2.52, "Zn–Ga": 2.57, "Ca–Zn": 3.07}, "neighbours": {"Ca1": "7 Zn at 3.07 to 3.29 Å, 4 Ga (2 at 3.12, 1 at 3.16 and 1 at 3.24 Å) and 4 Ca (1 at 3.69, 1 at 3.78 and 2 at 3.88 Å)", "Ca2": "6 Zn at 3.10 to 3.27 Å, 2 Ga at 3.28 Å and 6 Ca at 3.78 to 3.88 Å", "Zn1": "3 Ga (2 at 2.57 and 1 at 2.87 Å), 1 Zn at 2.70 Å and 6 Ca at 3.07 to 3.29 Å", "Zn2": "1 Zn at 2.52 Å, 1 Ga at 2.59 Å (Zn–Zn–Ga 121°) and 7 Ca at 3.10 to 3.27 Å", "Ga": "4 Zn (2 at 2.57, 1 at 2.59 and 1 at 2.87 Å) and 6 Ca at 3.12 to 3.28 Å"}, "shortest_distances_of_other_pairs_Å": {"Ga–Ga": 3.86}, "lowest_mixture_of_other_formulas": [{"formula": "CaZn2", "space_group": "Imma", "share_of_atoms": 0.4, "formation_energy_eV_per_atom": -0.318, "structure_is_from": "the Materials Project"}, {"formula": "Ca8Ga7", "space_group": "P2_13", "share_of_atoms": 0.333, "formation_energy_eV_per_atom": -0.519, "structure_is_by_analogy": true}, {"formula": "Ca2Zn3Ga", "space_group": "Cm", "share_of_atoms": 0.267, "formation_energy_eV_per_atom": -0.406, "structure_is_from": "the Materials Project"}], "energy_above_that_mixture_meV_per_atom": 23}, "notes_on_the_results": {"notes": ["The relaxed crystal is itself among the listed phases, one from Alexandria.", "No lower state came from starting with parallel or opposed spins."]}, "run_times": {"relaxation_and_ground_state": ["The learned potential PET-MAD, first guess at the structure, which DFT may not use (10 atoms): 12 s on 4 vCPUs (AMD EPYC).", "r²SCAN single point, 3 runs (10 atoms): from 13 s (192 k-points, light settings) to 19 s (50 k-points, spin-polarised) on 4 vCPUs (AMD EPYC), summing to 45 s.", "r²SCAN single point, 9 runs: from 10 s to 25 s (both of those: 10 atoms, 192 k-points, spin-polarised, light settings) on 16 vCPUs (AMD EPYC), summing to 2.3 min.", "r²SCAN relaxation, 2 runs (10 atoms): 12 s (196 k-points, 5 steps) and 15 s (450 k-points, 3 steps) on 16 vCPUs (AMD EPYC).", "r²SCAN single point with band energies (10 atoms, 240 k-points, bands at 278 k-points): 19 s on 16 vCPUs (AMD EPYC).", "Together these used 53 vCPU-minutes."]}}